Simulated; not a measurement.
{"title": "Selective deposition: H₂ [hydrogen] on what MoO₂Cl₂ [dichlorodioxomolybdenum] leaves on amorphous Ta₂O₅ with 4.7 OH per nm²", "notation": "A star marks what is bound to the surface. ·H marks a molecule or ligand that has taken up a hydrogen. ·H₂ marks one that has taken up two. Where an atom is called the face's, it may be the fragment's.", "series": [{"series": "Selective deposition: H₂ [hydrogen] on what MoO₂Cl₂ [dichlorodioxomolybdenum] leaves on each surface", "what_changes": "the surface"}, {"series": "Selective deposition: H₂ [hydrogen] on what each precursor leaves on amorphous Ta₂O₅ with 4.7 OH per nm²", "what_changes": "the precursor"}, {"series": "Selective deposition: each co-reactant on what MoO₂Cl₂ [dichlorodioxomolybdenum] leaves on amorphous Ta₂O₅ with 4.7 OH per nm²", "what_changes": "the co-reactant"}], "method": {"slab": "The slab was cut from a glass that the learned potential PET-MAD-S 1.6 quenched from the melt, and that r²SCAN+rVV10 relaxed to zero stress. Its lower part is held, and carries three split water molecules. That potential placed the water, and annealed the slab, and r²SCAN+rVV10 then chose among several forms. It carries the product of the fastest first reaction that was found, O–H* + MoO₂Cl₂ → O–MoO₂Cl* + HCl. For this record DFT relaxed all but the 49 held atoms of the slab's 105 (MoTa₂₄H₁₁O₆₈Cl), in a periodic cell of 11.13 by 11.42 Å at 92° (1.27 nm²) that is 30 Å high.", "dft": "Plane-wave PAW DFT, with a cutoff of 540 eV (around which the plane waves fade out), the Γ point alone, Gaussian smearing of 0.01 eV and a dipole correction. Each gas is one molecule in a box, at the same cutoff. Structures were converged on r²SCAN+rVV10's own forces, to 0.03 eV/Å unless a doubt says otherwise, by our optimiser, in which a learned potential only chooses the next point. Each energy is then a single point with a search for lower electronic states, magnetic ones included. The values in HSE06-D3(BJ), optB88-vdW, rev-vdW-DF2 and ωB97M-V are such single points on r²SCAN+rVV10's structures, and not those methods' own minima or saddles.", "search_for_poses": "The bound state is the lowest unreacted one that the searches for reactions met, so only places near the reacting sites were tried.", "search_for_reactions": "The sorts of reaction were chosen by rule, from the molecule's groups and the face's sites. Each was searched with the potential PET-MAD (PET-MAD-S 1.6, learned from r²SCAN without spin), with D3(BJ) added, from many docked starts at a few sites of each kind, by climbing from half-made bonds and by driving them. A second search with a learned potential proposed further paths. DFT followed the likeliest paths of the likeliest sorts, going by their tops and by how firmly their products are held. A product is its own path's, and a lower one may lie at another site. A saddle has a negative curvature in DFT, and was followed down on both sides. No barrier was searched for between the gas, the bound state and a path's own start. A lower path, or another reaction altogether, may exist.", "warnings": "The optimiser's points go through the program's interface for dynamics, which can warn of a trajectory's energy whenever the search jumps to an unrelated structure. A real change of electronic state at a given structure shows against its single point, and is then listed as a doubt.", "states": "All of these are r²SCAN+rVV10's, unless a key names another method. An atom's number is its place in the cell, and a bonded neighbour is any atom within about 1.3 times the sum of the covalent radii, which at a saddle can be a mere contact. Energies count from the surface before the step, with any arriving gas far away. An imaginary wavenumber is from DFT's curvature along a direction that the optimiser's model gave, so its size is a lower limit. A slab's gap and edges are those of the whole thin slab at its k-points, surface states and underside included, so they aren't the material's own. Where a molecule has no bound empty level, its LUMO is a state of its box. The dipole is the whole cell's, and is positive where its positive end is on top. Lists of vibrations hold the other atoms still, and so can give a smaller imaginary one. Positions are those of the molecule and the atoms that hold it, with the vacuum along +z."}, "known_errors": ["This method's transition states missed our check against measurements: r²SCAN+rVV10 put 18 of 19, mostly of small molecules on silicon and metals, lower against the gas than experiments do, and was off by 0.38 eV on average (76% of their mean size, or 3.7 decades in a rate at 250 °C), and rev-vdW-DF2 by 0.30 eV (59%). A second check judged r²SCAN+rVV10's mean errors by pass marks that we fixed beforehand. Its measurements are mostly of small molecules, and its desorptions mostly of weakly bound ones, near 200 K. The 55 free-energy barriers to desorption from metals were 22% off, mostly too high, which passes, but is no better than guessing one value for all (rev-vdW-DF2 was 30% off, mostly too low, and misses). Without Au and Ag r²SCAN+rVV10's error is 32%, which would miss. The 31 on bare oxides and graphite were 18% off, which passes (rev-vdW-DF2 was 29% off, and misses). The 20 prefactors of desorption were 1.5 decades off, mostly too high, which only just passes, but is no better than guessing one value for all. The 16 free-energy barriers to a first reaction on metals were 26% off, mostly too low, which misses (rev-vdW-DF2 was 26% off, mostly too low, and misses). The 14 free-energy barriers to a layer's decomposition on metals were 51% off, mostly too high, which misses, and is no better than guessing one value for all (rev-vdW-DF2 was 50% off, and misses). The worst was four times too high, in a perfect layer that left its fragments no free site, and 3 more layers gave no value. The 10 chances that a precursor reacts at a collision were 4.2 decades off, too high in 8, which misses, and is no better than guessing one value for all (rev-vdW-DF2 was 4.0 decades off, too high in 8, and misses). About half of those references are our estimates from the dose that saturates a face, whereas the calculation is for its best site. The 12 chances that H₂ or CH₄ reacts at a collision with a metal were 1.6 decades off, too high in 12, which passes (rev-vdW-DF2 was 1.0 decades off, too high in 10, and passes). The 43 full layers' densities were 27% off, which misses. On metals the outcome was right for 42 of 43 molecules that react on heating, and 18 of 27 that leave whole, which misses. Another 5 of its slowest cases hadn't ended. No rate was checked for a precursor of Mo, Ru or Hf, on a native oxide, or for any precursor on a layer.", "In r²SCAN+rVV10, 39 bound states moved by 0.02 eV on average (1% of the binding), and by 0.2 eV at most. The tops of 34 fastest reactions moved by 0.11 eV (11% of the barrier): four were lower by 0.1 to 0.5 eV, and three were higher, the worst by 0.8 and 1.2 eV. Once a slower reaction's top fell by 0.5 eV, which made it the fastest. Both searches share their potentials and their rules for sites, so they can miss the same path.", "Outside the rates, energies are electronic ones, extrapolated to no smearing, with no zero-point, thermal or entropy terms and no spin–orbit coupling. They hold for this slab and coverage, and the slab's size wasn't varied for this case.", "The face is one ideal slab, without steps, defects or impurities other than any that its description names, and it carries one such molecule in each cell.", "These are calculated steps on ideal slabs, and no forecast of whether or where a film grows, even where the methods agree. A rule that we built on such steps called 22 of 50 published cases of selective deposition rightly (44%), where always saying “no selectivity” gets 25.", "The Ta₂O₅ slab isn't in its lowest form. The values here count from the slab as it was prepared, unless they say otherwise."], "doubts": ["This is one patch of 1.3 nm² of one glass, whose sites differ from each other and from other patches'.", "The fragment is taken as given. By r²SCAN+rVV10 at 250 °C and 10 Pa it forms at 10^4.2 s⁻¹ for each site. That first reaction has doubts of its own.", "Some of these results are doubtful; see the notes after them."], "binding": {"value": {"quantity": "adsorption energy, which is negative where it binds. With its sign turned it's the barrier to desorption, if none lies in the way of adsorption", "eV": {"r²SCAN+rVV10": -0.06, "HSE06-D3(BJ)": -0.09, "optB88-vdW": -0.07, "rev-vdW-DF2": -0.06, "ωB97M-V": -0.05}, "agreement": "The slab's 5 methods with dispersion agree on the sign, and span 0.04 eV, about a value near zero."}, "held_by": "no bond or hydrogen bond, going by distances", "shortest_distances_Å": {"its H to the face's H": 2.05}, "states": {"the surface alone": {"bonded_neighbours_Å": {"H99": "O82 0.96"}, "bader_charges_e": {"H99": 0.63}, "gap_eV": {"r²SCAN+rVV10": 3.81, "HSE06-D3(BJ)": 4.9}, "band_edges_from_the_vacuum_eV": {"r²SCAN+rVV10": {"highest_filled": -7.73, "lowest_empty": -3.91}, "HSE06-D3(BJ)": {"highest_filled": -8.52, "lowest_empty": -3.62}}, "dipole_e_Å": -0.36}, "the free molecule": {"bonded_neighbours_Å": {"H106": "H107 0.74", "H107": "H106 0.74"}, "bader_charges_e": {"H106": 0.0, "H107": 0.0}, "homo_lumo_gap_eV": {"r²SCAN+rVV10": 10.91, "HSE06-D3(BJ)": 11.49}}, "the bound molecule": {"bonded_neighbours_Å": {"H99": "O82 0.96", "H106": "H107 0.75", "H107": "H106 0.75"}, "bader_charges_e": {"H99": 0.63, "H106": 0.04, "H107": -0.03, "sum over the atoms from the gas": 0.01}, "gap_eV": {"r²SCAN+rVV10": 3.83, "HSE06-D3(BJ)": 4.92}, "dipole_e_Å": -0.21}}, "vibrations": {"method": "r²SCAN+rVV10, harmonic, with imaginary wavenumbers written as negative", "moving_atoms": "H2", "zero_point_energy_less_the_reactants_eV": 0.07, "wavenumbers_per_cm": [4341, 483, 288, 219, 158, 55]}, "positions_Å": "O82 8.45 4.16 17.58; H99 8.19 3.71 18.39; H106 6.97 2.23 19.29; H107 7.02 2.78 19.80"}, "reactions": [{"sort": "transfer of its hydrogen to the fragment's Cl", "equation": "MoO₂Cl* + H₂ → MoHO₂* + HCl", "reacting_bonds": {"where_the_path's_search_began": "at the grafted Mo, with the molecule's hydrogen going straight to the Cl", "bonds_to_form": ["H107–Cl105", "Mo102–H106"], "bonds_to_break": ["H106–H107"], "bonds_free_to_break_or_stay": ["Mo102–Cl105"]}, "outcome": "One saddle was found on the path.", "values": [{"quantity": "barrier, from the bound molecule to the highest saddle", "eV": {"r²SCAN+rVV10": 1.37, "HSE06-D3(BJ)": 1.43, "optB88-vdW": 1.48, "rev-vdW-DF2": 1.43, "ωB97M-V": 1.58}, "agreement": "The slab's 5 methods with dispersion span 0.21 eV, or 15% of r²SCAN+rVV10's value."}, {"quantity": "energy of the highest saddle, from the reactants apart", "eV": {"r²SCAN+rVV10": 1.32, "HSE06-D3(BJ)": 1.34, "optB88-vdW": 1.41, "rev-vdW-DF2": 1.37, "ωB97M-V": 1.52}, "agreement": "The slab's 5 methods with dispersion agree on the sign, and span 0.20 eV, or 15% of r²SCAN+rVV10's value."}, {"quantity": "reaction energy with all the products on the surface, from the reactants apart", "eV": {"r²SCAN+rVV10": 1.11, "HSE06-D3(BJ)": 0.97, "optB88-vdW": 1.15, "rev-vdW-DF2": 1.11, "ωB97M-V": 1.07}, "agreement": "The slab's 5 methods with dispersion agree on the sign, and span 0.18 eV, or 16% of r²SCAN+rVV10's value."}, {"quantity": "reaction energy with the by-product in the gas, from the reactants apart", "eV": {"r²SCAN+rVV10": 1.52, "HSE06-D3(BJ)": 1.39, "optB88-vdW": 1.54, "rev-vdW-DF2": 1.47, "ωB97M-V": 1.3}, "agreement": "The slab's 5 methods with dispersion agree on the sign, and span 0.24 eV, or 16% of r²SCAN+rVV10's value."}, {"quantity": "desorption energy of the by-product, which includes the surface's relaxation afterwards, with no barrier searched for", "eV": {"r²SCAN+rVV10": 0.41, "HSE06-D3(BJ)": 0.41, "optB88-vdW": 0.4, "rev-vdW-DF2": 0.36, "ωB97M-V": 0.23}, "agreement": "The slab's 5 methods with dispersion agree on the sign, and span 0.18 eV, or 44% of r²SCAN+rVV10's value."}], "notes": ["HSE06-D3(BJ)'s values are less sure, since the program warned of the saddle (dispersion reference change)."], "states": [{"state": "the path's start", "is": "a minimum", "energy_eV": -0.06, "lengths_Å": {"H107–Cl105": 4.8, "Mo102–H106": 5.35, "H106–H107": 0.75, "Mo102–Cl105": 2.28}, "bonded_neighbours_Å": {"Mo102": "O104 1.68, O103 1.72, O100 1.80, Cl105 2.28", "Cl105": "Mo102 2.28", "H106": "H107 0.75", "H107": "H106 0.75"}, "bader_charges_e": {"Mo102": 2.59, "Cl105": -0.54, "H106": 0.04, "H107": -0.03, "sum over the atoms from the gas": 0.01}, "gap_eV": {"r²SCAN+rVV10": 3.83, "HSE06-D3(BJ)": 4.92}, "dipole_e_Å": -0.21}, {"state": "the saddle", "is": "a saddle", "energy_eV": 1.32, "lengths_Å": {"H107–Cl105": 1.56, "Mo102–H106": 1.85, "H106–H107": 0.99, "Mo102–Cl105": 3.06}, "angles_deg": {"H106–H107–Cl105": 169, "Mo102–Cl105–H107": 41, "H107–H106–Mo102": 93, "Cl105–Mo102–H106": 56}, "imaginary_wavenumber_per_cm": 260, "bonded_neighbours_Å": {"Mo102": "O104 1.68, O103 1.72, O100 1.83, O64 2.38, H106 1.85, H107 2.15", "Cl105": "H107 1.56", "H106": "H107 0.99, Mo102 1.85", "H107": "H106 0.99, Cl105 1.56, Mo102 2.15"}, "bader_charges_e": {"Mo102": 2.58, "Cl105": -0.54, "H106": -0.32, "H107": 0.3}, "gap_eV": {"r²SCAN+rVV10": 3.69, "HSE06-D3(BJ)": 4.8}, "dipole_e_Å": -0.38, "other_bonds_since_the_reactants": "O64–Mo102 formed"}, {"state": "the path's end", "is": "a minimum", "energy_eV": 1.11, "lengths_Å": {"H107–Cl105": 1.33, "Mo102–H106": 1.75, "H106–H107": 1.43, "Mo102–Cl105": 3.98}, "bonded_neighbours_Å": {"Mo102": "O104 1.68, O103 1.72, O100 1.83, O64 2.41, H106 1.75", "Cl105": "H107 1.33", "H106": "Mo102 1.75", "H107": "Cl105 1.33"}, "bader_charges_e": {"Mo102": 2.53, "Cl105": -0.39, "H106": -0.36, "H107": 0.34}, "gap_eV": {"r²SCAN+rVV10": 3.85, "HSE06-D3(BJ)": 4.96}, "dipole_e_Å": -0.32}, {"state": "the surface after the step", "is": "a minimum", "lengths_Å": {"Mo102–H106": 1.72}, "bonded_neighbours_Å": {"Mo102": "O104 1.68, O103 1.72, O100 1.83, H106 1.72", "H106": "Mo102 1.72"}, "bader_charges_e": {"Mo102": 2.5, "H106": -0.34}, "gap_eV": {"r²SCAN+rVV10": 3.86, "HSE06-D3(BJ)": 4.97}, "band_edges_from_the_vacuum_eV": {"r²SCAN+rVV10": {"highest_filled": -7.5, "lowest_empty": -3.64}, "HSE06-D3(BJ)": {"highest_filled": -8.3, "lowest_empty": -3.32}}, "dipole_e_Å": -0.21}, {"state": "the leaving gas", "is": "a molecule of HCl", "lengths_Å": {"H107–Cl105": 1.28}, "bonded_neighbours_Å": {"Cl105": "H107 1.28", "H107": "Cl105 1.28"}, "bader_charges_e": {"Cl105": -0.29, "H107": 0.29}, "homo_lumo_gap_eV": {"r²SCAN+rVV10": 7.77, "HSE06-D3(BJ)": 8.29}}], "vibrations_at_its_top": {"method": "r²SCAN+rVV10, harmonic, with imaginary wavenumbers written as negative", "moving_atoms": "H2ClMoO", "zero_point_energy_less_the_reactants_eV": 0.1, "wavenumbers_per_cm": [1729, 1537, 1093, 974, 940, 613, 476, 440, 313, 274, 228, 129, 109, 73, -218]}, "positions_Å": {"the saddle": "O64 5.65 7.07 15.48; O100 3.84 8.02 17.07; Mo102 4.94 6.71 17.72; O103 4.27 5.19 17.29; O104 4.86 6.77 19.40; Cl105 7.30 8.55 18.33; H106 6.71 6.18 17.64; H107 7.05 7.07 17.91", "the surface after the step": "O100 3.75 8.04 17.05; Mo102 4.78 6.74 17.84; O103 4.36 5.15 17.34; O104 4.52 6.84 19.50; H106 6.49 6.91 17.85"}}, {"sort": "transfer of its hydrogen to the fragment's O", "equation": "MoO₂Cl* + H₂ → MoHOCl(OH)*", "reacting_bonds": {"where_the_path's_search_began": "at the grafted Mo, with the molecule's hydrogen going straight to the O", "bonds_to_form": ["H107–O103", "Mo102–H106"], "bonds_to_break": ["H106–H107"]}, "outcome": "One saddle was found on the path.", "values": [{"quantity": "barrier, from the bound molecule to the highest saddle", "eV": {"r²SCAN+rVV10": 1.46, "HSE06-D3(BJ)": 1.53, "optB88-vdW": 1.57, "rev-vdW-DF2": 1.52, "ωB97M-V": 1.62}, "agreement": "The slab's 5 methods with dispersion span 0.16 eV, or 11% of r²SCAN+rVV10's value."}, {"quantity": "energy of the highest saddle, from the reactants apart", "eV": {"r²SCAN+rVV10": 1.4, "HSE06-D3(BJ)": 1.43, "optB88-vdW": 1.51, "rev-vdW-DF2": 1.45, "ωB97M-V": 1.57}, "agreement": "The slab's 5 methods with dispersion agree on the sign, and span 0.17 eV, or 12% of r²SCAN+rVV10's value."}, {"quantity": "reaction energy with all the products on the surface, from the reactants apart", "eV": {"r²SCAN+rVV10": 0.22, "HSE06-D3(BJ)": 0.15, "optB88-vdW": 0.38, "rev-vdW-DF2": 0.35, "ωB97M-V": 0.15}, "agreement": "The slab's 5 methods with dispersion agree on the sign, and span 0.23 eV, or 105% of r²SCAN+rVV10's value."}], "notes": ["HSE06-D3(BJ)'s values are less sure, since the program warned of the saddle (dispersion reference change)."], "states": [{"state": "the saddle", "is": "a saddle", "energy_eV": 1.4, "lengths_Å": {"H107–O103": 1.27, "Mo102–H106": 1.93, "H106–H107": 1.01}, "angles_deg": {"H106–H107–O103": 143, "H107–H106–Mo102": 74}, "imaginary_wavenumber_per_cm": 1466, "bonded_neighbours_Å": {"Mo102": "O104 1.67, O100 1.79, O103 1.84, H107 1.91, H106 1.93, Cl105 2.37", "O103": "Mo102 1.84", "H106": "Mo102 1.93", "H107": "Mo102 1.91"}, "bader_charges_e": {"Mo102": 2.59, "O103": -1.03, "H106": -0.34, "H107": 0.39, "sum over the atoms from the gas": 0.05}, "gap_eV": {"r²SCAN+rVV10": 3.3, "HSE06-D3(BJ)": 4.28}, "dipole_e_Å": -0.39}, {"state": "the path's end", "is": "a minimum", "energy_eV": 0.22, "lengths_Å": {"H107–O103": 0.97, "Mo102–H106": 1.73, "H106–H107": 2.19}, "bonded_neighbours_Å": {"Mo102": "O104 1.67, O100 1.82, O103 1.94, H106 1.73, Cl105 2.33", "O103": "H107 0.97, Mo102 1.94", "H106": "Mo102 1.73", "H107": "O103 0.97"}, "bader_charges_e": {"Mo102": 2.52, "O103": -1.16, "H106": -0.34, "H107": 0.63, "sum over the atoms from the gas": 0.29}, "gap_eV": {"r²SCAN+rVV10": 3.06, "HSE06-D3(BJ)": 4.05}, "dipole_e_Å": -0.37}]}], "other_sorts_that_were_searched": [{"sort": "addition of its H–H to the fragment's oxygen", "equation": "MoO₂Cl* + H₂ → (MoO₂Cl·H₂)*, with its H–H bond parted", "outcome": "The potential ranked it behind those above, so DFT didn't follow it."}], "rates": {"about": "Rates are by transition-state theory, from each named method's energies on r²SCAN+rVV10's structures, with a value for each temperature. The spread is the range of the methods' logarithms. rev-vdW-DF2 and optB88-vdW are close kin, so their agreement shows little. Gases are ideal, with their translation, rigid rotation, symmetry number and spin. Calculated vibrations are r²SCAN+rVV10's harmonic ones, of the whole molecule and of the surface's light atoms that it engages. A small imaginary one counts as real, and any under 50 cm⁻¹ is raised to that. Estimated vibrations come from a rule of ours, which turns a gas's rigid motions into soft vibrations and is fitted to calculated ones, so their prefactors are only typical ones. On 919 calculated states, most of them outside that fit, it misses the free energy's thermal part by 12% on average (about 13-fold in a rate at 280 °C), and by far more with bulky ligands, so it's shifted to match a like calculated state where there is one. Where H₂ meets a precursor's fragment, the estimate for a top or an added product is instead the median of the like calculated ones, which misses those by 7% on average. Every site is taken to cover 0.2 nm², to match the calculated one, to ignore its neighbours and to trap each molecule that strikes it while it's empty. Desorption follows from that by detailed balance. “At once” marks a constant over kT/h, about 10¹³ s⁻¹, where this theory fails and no spread is given. A reaction's rate is how fast an unreacted site is converted for good, if that were its only reaction. A product can fall back until its by-product leaves, or until a further step uses it up, which is assumed to take a second. Only the time that a site spends unreacted is counted, so a rate can exceed that step's. The rate includes the wait for a molecule, so it can't exceed the collisions, and methods that all reach that limit may still differ on the barrier. Tunnelling, other conformers and a weakly bound molecule's free gliding are left out, so the spread isn't the whole error. These are single steps on an ideal face, and not rates of growth.", "celsius": [150, 250, 350, 450], "gas_pressure_Pa": 10, "log10_collisions_with_a_site_per_second": [5.3, 5.2, 5.2, 5.1], "the_whole_molecule": {"vibrations": "calculated", "entropy_of_adsorption_J_per_mol_K_at_250_C_and_1_bar": -78, "desorption": {"log10_rate_constant_per_second": {"r²SCAN+rVV10": ["at once", "at once", "at once", "at once"], "rev-vdW-DF2": ["at once", "at once", "at once", "at once"], "optB88-vdW": ["at once", "at once", "at once", "at once"], "HSE06-D3(BJ)": ["at once", "at once", 13.1, 13.1], "ωB97M-V": ["at once", "at once", "at once", "at once"]}}, "log10_share_of_sites_taken_if_it_did_not_react": {"r²SCAN+rVV10": [-8.2, -8.2, -8.2, -8.1], "rev-vdW-DF2": [-8.2, -8.2, -8.1, -8.1], "optB88-vdW": [-8.1, -8.1, -8.1, -8.1], "HSE06-D3(BJ)": [-7.8, -7.9, -7.9, -7.9], "ωB97M-V": [-8.3, -8.2, -8.2, -8.2], "spread": [0.5, 0.3, 0.3, 0.3]}}, "reactions": [{"equation": "MoO₂Cl* + H₂ → MoHO₂* + HCl", "vibrations": "calculated", "over_its_transition_state_from_the_bound_molecule": {"log10_prefactor_per_second_at_250_C": 10.2, "arrhenius_activation_energy_eV_at_250_C": {"r²SCAN+rVV10": 1.32, "rev-vdW-DF2": 1.38, "optB88-vdW": 1.43, "HSE06-D3(BJ)": 1.38, "ωB97M-V": 1.52}, "log10_rate_constant_per_second": {"r²SCAN+rVV10": [-5.5, -2.5, -0.4, 1.0], "rev-vdW-DF2": [-6.2, -3.0, -0.9, 0.6], "optB88-vdW": [-6.8, -3.5, -1.3, 0.3], "HSE06-D3(BJ)": [-6.2, -3.0, -0.9, 0.6], "ωB97M-V": [-7.9, -4.4, -2.1, -0.4], "spread": [2.4, 1.9, 1.7, 1.4]}}, "log10_reverse_rate_constant_per_second": {"r²SCAN+rVV10": [9.8, 10.2, 10.5, 10.7], "rev-vdW-DF2": [9.1, 9.6, 10.0, 10.3], "optB88-vdW": [9.0, 9.6, 9.9, 10.2], "HSE06-D3(BJ)": [7.8, 8.6, 9.1, 9.5], "ωB97M-V": [6.7, 7.7, 8.4, 8.9], "spread": [3.1, 2.5, 2.1, 1.8]}, "desorption_of_its_by_product": {"log10_prefactor_per_second_at_250_C": 15.0, "arrhenius_activation_energy_eV_at_250_C": {"r²SCAN+rVV10": 0.35, "rev-vdW-DF2": 0.3, "optB88-vdW": 0.34, "HSE06-D3(BJ)": 0.35}, "log10_rate_constant_per_second": {"r²SCAN+rVV10": [10.9, 11.7, 12.2, 12.6], "rev-vdW-DF2": [11.5, 12.2, 12.6, 12.9], "optB88-vdW": [11.0, 11.8, 12.3, 12.7], "HSE06-D3(BJ)": [10.8, 11.7, 12.2, 12.6], "ωB97M-V": ["at once", "at once", "at once", "at once"]}}, "log10_chance_that_a_colliding_molecule_reacts_before_it_leaves": {"r²SCAN+rVV10": [-19.0, -15.9, -13.8, -12.3], "rev-vdW-DF2": [-19.6, -16.4, -14.2, -12.6], "optB88-vdW": [-20.2, -16.8, -14.6, -12.9], "HSE06-D3(BJ)": [-19.3, -16.1, -14.0, -12.4], "ωB97M-V": [-21.5, -17.9, -15.5, -13.7], "spread": [2.5, 2.0, 1.7, 1.4]}, "log10_rate_per_site_per_second_if_it_were_the_only_reaction": {"r²SCAN+rVV10": [-13.8, -10.7, -8.6, -7.1], "rev-vdW-DF2": [-14.4, -11.2, -9.1, -7.5], "optB88-vdW": [-14.9, -11.6, -9.4, -7.8], "HSE06-D3(BJ)": [-14.0, -10.9, -8.8, -7.3], "ωB97M-V": [-16.2, -12.7, -10.3, -8.6], "spread": [2.4, 2.0, 1.7, 1.5]}}, {"equation": "MoO₂Cl* + H₂ → MoHOCl(OH)*", "note": "By r²SCAN+rVV10 at 150 °C its product mostly falls back, so its rate rests on the assumed further step, and would be higher if that is quicker.", "vibrations": "calculated and estimated", "over_its_transition_state_from_the_bound_molecule": {"log10_prefactor_per_second_at_250_C": 10.6, "log10_rate_constant_per_second": {"r²SCAN+rVV10": [-6.3, -3.0, -0.8, 0.7], "rev-vdW-DF2": [-7.0, -3.6, -1.3, 0.3], "optB88-vdW": [-7.6, -4.1, -1.8, -0.1], "HSE06-D3(BJ)": [-7.1, -3.7, -1.4, 0.3], "ωB97M-V": [-8.2, -4.6, -2.2, -0.4], "spread": [1.9, 1.6, 1.4, 1.1]}}, "log10_rate_per_site_per_second_if_it_were_the_only_reaction": {"r²SCAN+rVV10": [-15.1, -14.1, -13.6, -13.1], "rev-vdW-DF2": [-16.5, -15.3, -14.6, -14.0], "optB88-vdW": [-16.8, -15.6, -14.8, -14.2], "HSE06-D3(BJ)": [-15.0, -13.4, -13.0, -12.6], "ωB97M-V": [-16.5, -13.5, -12.9, -12.6], "spread": [1.8, 2.2, 1.9, 1.6]}}]}, "notes_on_the_results": {"doubts": ["D3's coefficients for Mo switch near these structures, by a step of about 0.08 eV for each such atom, so HSE06-D3(BJ)'s values are less sure."]}, "run_times": ["r²SCAN+rVV10 relaxation, with the learned potential PET-MAD choosing the steps, 9 runs (105 to 107 atoms): 59 to 185 s each on 16 vCPUs (AMD EPYC, Intel Xeon).", "r²SCAN+rVV10 single point, with a search for lower electronic states, 15 runs (105 to 107 atoms): 99 to 384 s each on 16 vCPUs (AMD EPYC, Intel Xeon).", "r²SCAN+rVV10 relaxation of a molecule in the DFT code, with the learned potential PET-MAD choosing the steps, 2 runs (2 atoms): 13 to 28 s each on 8 vCPUs (AMD EPYC, Intel Xeon).", "r²SCAN+rVV10 single point of a molecule in the DFT code, with a search for lower electronic states, 2 runs (2 atoms): 18 to 32 s each on 8 vCPUs (AMD EPYC, Intel Xeon).", "search for the step's paths with the learned potential PET-MAD and D3(BJ), 3 runs (107 atoms): 1,116 to 1,935 s each on 16 vCPUs (AMD EPYC).", "first guesses at the step's saddles with the learned potential PET-MAD and D3(BJ), 3 runs (107 atoms): 265 to 496 s each on 16 vCPUs (AMD EPYC).", "searches for saddles and their ends with a learned potential, and not DFT, 9 runs (107 atoms): 2 to 65 s each on one shared H100.", "turning groups about their bonds, with no energies, 3 runs: 2 to 3 s each on 4 vCPUs (AMD EPYC).", "checks of the proposed structures with the learned potential PET-MAD and D3(BJ), 3 runs (107 atoms): 159 to 239 s each on 8 vCPUs (AMD EPYC).", "r²SCAN+rVV10 search for saddles and their ends in the DFT code, with the learned potential PET-MAD choosing the steps, 2 runs (107 atoms): 740 to 1,600 s each on 32 vCPUs (AMD EPYC, Intel Xeon).", "anneals by molecular dynamics, and relaxations with a learned potential, and not DFT, 2 runs (105 to 107 atoms): 57 to 69 s each on one shared H100.", "rev-vdW-DF2 single point of a molecule in the DFT code, with a search for lower electronic states, 2 runs (2 atoms): 10 s each on 8 vCPUs (AMD EPYC).", "optB88-vdW single point of a molecule in the DFT code, with a search for lower electronic states, 2 runs (2 atoms): 10 to 31 s each on 8 vCPUs (AMD EPYC, Intel Xeon).", "HSE06-D3(BJ) single point of a molecule in the DFT code, with a search for lower electronic states, 2 runs (2 atoms): 9 to 11 s each on 8 vCPUs (AMD EPYC).", "ωB97M-V single point of a molecule in the DFT code, with a search for lower electronic states, 2 runs (2 atoms): 25 to 74 s each on 8 vCPUs (AMD EPYC, Intel Xeon).", "rev-vdW-DF2 single point, with a search for lower electronic states (105 atoms): 56 s on 16 vCPUs (AMD EPYC).", "optB88-vdW single point, with a search for lower electronic states (105 atoms): 82 s on 16 vCPUs (Intel Xeon).", "HSE06-D3(BJ) single point, with a search for lower electronic states (105 atoms): 369 s on 16 vCPUs (AMD EPYC).", "ωB97M-V single point, with a search for lower electronic states (105 atoms): 1,473 s on 16 vCPUs (AMD EPYC).", "rev-vdW-DF2 single points on 4 structures in the DFT code, with a search for lower electronic states (107 atoms): 559 s on 16 vCPUs (Intel Xeon).", "optB88-vdW single points on 4 structures in the DFT code, with a search for lower electronic states (107 atoms): 524 s on 16 vCPUs (Intel Xeon).", "HSE06-D3(BJ) single points on 4 structures in the DFT code, with a search for lower electronic states (107 atoms): 3,513 s on 16 vCPUs (Intel Xeon).", "ωB97M-V single points on 4 structures in the DFT code, with a search for lower electronic states (107 atoms): 7,410 s on 16 vCPUs (AMD EPYC).", "rev-vdW-DF2 single points on 3 structures in the DFT code, with a search for lower electronic states (107 atoms): 258 s on 16 vCPUs (Intel Xeon).", "optB88-vdW single points on 3 structures in the DFT code, with a search for lower electronic states (107 atoms): 150 s on 16 vCPUs (AMD EPYC).", "HSE06-D3(BJ) single points on 3 structures in the DFT code, with a search for lower electronic states (107 atoms): 2,126 s on 16 vCPUs (Intel Xeon).", "ωB97M-V single points on 3 structures in the DFT code, with a search for lower electronic states (107 atoms): 6,939 s on 16 vCPUs (Intel Xeon).", "r²SCAN+rVV10 force constants by finite differences in the DFT code, 8 runs (105 to 107 atoms): 85 to 805 s each on 16 vCPUs (AMD EPYC, Intel Xeon).", "r²SCAN+rVV10 force constants by finite differences in the DFT code, 2 runs (2 atoms): 25 to 270 s each on 8 vCPUs (AMD EPYC, Intel Xeon)."]}